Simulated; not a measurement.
{"formula": "YNiGa", "space_group": "Pnma", "property": "surface energy and work function", "of": {"face": "(0 0 1)", "termination": "Y, with NiGa at 0.82 Å beneath it as cut"}, "method": {"name": "r²SCAN on a slab", "program": "dft", "known_error": "In our r²SCAN tests, work functions were 0.2 eV too low on average and up to 0.7 (37 faces of 16 crystals), and five elements' mean surface energies within 21% of measurement; compounds' are untested."}, "notes": ["The slab has no spin, so any moment that Ni would take up at the face is left out.", "The surface stress is rough: in our test on one face of a metal, it went from 0.8 to 1.9 N/m with the mesh and the thickness.", "The cut breaks 20.3 Y–Ga (2.99 to 3.00 Å), 20.3 Y–Ni (2.93 to 3.19 Å), 6.8 Ni–Ga (2.51 Å) and 6.8 Y–Y (3.53 Å) bonds per nm², for the two new faces together.", "The slab is bare and stoichiometric. A learned potential (PET-OMat) chose its cut and starting positions, from which r²SCAN relaxed it. A reconstruction may have been missed, and no other thickness was tried."], "caution": "The crystal's structure or ground state is in some doubt; see the notes after the results.", "structure": {"cell": {"a": 6.901, "b": 4.292, "c": 7.221}, "sites": [["Y", "4c", 0.0163, 0.25, 0.199], ["Ni", "4c", 0.298, 0.25, 0.9108], ["Ga", "4c", 0.182, 0.25, 0.582]], "relaxed_in": "r²SCAN", "starting_structure": "a calculated one from the Materials Project", "slab": {"atoms": 24, "thickness_A": 14.4, "surface_cell": {"a": 4.29, "b": 6.9, "gamma": 90.0}}}, "values": {"surface_energy_J_per_m2": 1.67, "work_function_eV": 3.0, "tensile_surface_stress_averaged_over_directions_N_per_m": 1.8, "outer_atoms_move_out_from_slab_middle_A": {"Y": -0.17}}, "ground_state": {"method": "r²SCAN", "program": "dft", "energy_above_hull_meV_per_atom": 0, "magnetic_order": "none"}, "notes_on_the_results": {"notes": ["The remaining notes are on the crystal's structure and ground state.", "Learned potentials relaxed some other structures of this formula and put them higher, and DFT didn't calculate them, so one may still be lower."]}, "run_times": {"this_property": ["The learned potential PET-OMat, first guess at the structure, which DFT may not use (12 atoms): 9 s on 4 vCPUs (AMD EPYC).", "The learned potential PET-OMat, screening and relaxations of candidate slabs, 3 runs (at most 112 atoms): from 36 s (1 face) to 3.2 min (13 faces) on 16 vCPUs, summing to 4.4 min.", "r²SCAN relaxation in a fixed cell (36 atoms, 36 k-points, cell with vacuum, 6 steps): 5 s on one H100 GPU.", "r²SCAN single point, 3 runs: from 53 s (12 atoms, 1,040 k-points) to 94 s (36 atoms, 78 k-points, cell with vacuum) on 4 vCPUs, summing to 3.5 min.", "r²SCAN relaxation in a fixed cell, 3 runs (cell with vacuum): from 66 s (24 atoms, 45 k-points, 4 steps) to 3.3 min (48 atoms, 27 k-points, 5 steps) on 16 vCPUs (Intel Xeon), summing to 5.6 min.", "r²SCAN single point, 5 runs: from 16 s (12 atoms, 936 k-points) to 2.7 min (48 atoms, 52 k-points, cell with vacuum) on 16 vCPUs (Intel Xeon), summing to 5.7 min.", "Together these used 4.4 vCPU-hours and 5 s of an H100.", "These runs were for 4 cuts of its faces together."]}}